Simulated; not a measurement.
{"formula": "Y6AsTe2Se3", "space_group": "C2/m", "property": "optical response and colour of a metal", "method": {"name": "r²SCAN+rVV10", "program": "dft", "known_error": "In our tests on 21 metals, its reflectance near 633 nm missed the measured one by 4 percentage points in the median, but by 19 to 28 in copper, TiN and AuAl₂, and in an earlier test by 38 in VN."}, "notes": ["The spectrum is that of independent particles, without local fields or spin–orbit coupling. The free electrons' damping isn't calculated, but taken as 0.1 eV. The transitions between bands are smeared by 0.1 eV, and their lifetimes, which would smooth peaks and dips, are left out.", "A reflectance is a flat surface's at normal incidence, and the colour is that of its mirror reflection in daylight. They and ε are means over polarisations. The film is free-standing and has that mean ε, and the sunlight is AM1.5G. The sphere is far smaller than the wavelength, and a value for a range is a mean over photon energy. The dip is the lowest clear local minimum from 390 to 750 nm, and its place is only rough.", "The lowest plasmon is taken as the first energy at which ε₁ rises through zero with an ε₂ under 2, or under 5 if that zero is sharp. The strongest peak of energy loss can lie far higher. Over 8 eV ε₁ often grazes zero, so the plasmon can be many eV wide, and another zero could have counted. Its energy hasn't been tested against measurement."], "structure": {"cell": {"a": 7.243, "b": 12.566, "c": 7.166, "beta": 109.62}, "sites": [["Y", "4i", 0.2129, 0, 0.7261], ["Y", "8j", 0.2388, 0.1528, 0.2622], ["As", "2a", 0, 0, 0], ["Te", "4g", 0, 0.3363, 0], ["Se", "2d", 0, 0.5, 0.5], ["Se", "4h", 0, 0.1792, 0.5]], "relaxed_in": "r²SCAN+rVV10", "starting_structure": "a calculated one from the Alexandria database"}, "values": {"unscreened_plasma_energy_of_free_electrons_eV": 2.94, "least_unscreened_plasma_energy_over_polarisations_eV": 2.86, "polarisation_of_plasmon_and_onset": "none, as they are those of the mean ε", "lowest_plasmon_eV": 16.43, "interband_onset_eV": null, "reflectance_percent": {"450 nm": 17, "550 nm": 20, "633 nm": 39, "650 nm": 44}, "permittivity_at_633_nm": {"ε1": -1.6, "ε2": 3.9}, "dip_in_reflectance": {"wavelength_nm": 460, "reflectance_percent": 17}, "interband_ε2": {"0.5 eV": 67, "0.75 eV": 48, "1 eV": 21, "1.25 eV": 12, "1.5 eV": 7.2, "2 eV": 3.6, "3 eV": 3.4, "5 eV": 7.8}, "plasmonic_quality_−ε1/ε2_at_633_nm": 0.41, "colour_CIELAB": {"L*": 55, "a*": 17, "b*": 12, "C*": 21}, "sunlight_absorbed_by_an_opaque_piece_percent": 50, "daylight_through_a_10_nm_film_percent": 70, "width_of_hyperbolic_range_eV": 0.0, "absorption_of_a_small_sphere_in_water_um2_per_um3": {"400 to 700 nm": 26, "700 to 1350 nm": 13}, "mean_interband_ε2_from_800_to_2500_nm": 28}, "ground_state": {"method": "r²SCAN+rVV10", "program": "dft", "energy_above_hull_meV_per_atom": 37, "magnetic_order": "none"}, "notes_on_the_results": {"notes": ["The free electrons' plasma energy is 2.94 eV (3.0 nearly perpendicular to the bc plane, 3.0 along b and 2.9 at 9° from c). The mean ε₁ first rises through zero at 2.13 eV, but with an ε₂ of 3.4 that is too damped to count as a plasmon. With such a loss a zero counts only if its width is under a fifth of its energy, and this one's width is 0.84 eV. The lowest zero that is sharp, or has little loss, is the plasmon at 16.43 eV.", "Up to 8 eV, the mean ε₂ of the transitions between bands has a local peak of 8.6 at 6.1 eV. It is already over 1 at 0.3 eV, the lowest energy that is looked at, so no onset is given. A clear window, in which it stays under 1 just above the plasmon, is looked for only where the plasmon lies under 5 eV.", "At 633 nm, depending on the polarisation, the reflectance runs from 37 to 43%, a contrast of 6 points.", "Between 0.5 and 5 eV, a small sphere of it in water absorbs with its most prominent peak at 1.88 eV, where its cross-section for each volume is 46 μm² per μm³ and ε is −2.9 + 3.6i for the polarisation that absorbs most. The sphere's plasmon needs ε₁ near −3.5 and a small ε₂.", "From 6.29 eV to 6.59 eV, ε₁ is negative for one polarisation and positive for another, and that is the widest of several such stretches. But to count as hyperbolic it has to be larger in size than ε₂ in both, and no such range is 0.05 eV wide. Within that stretch it comes nearest at 6.40 eV, where ε is −0.20 + 7.8i at 33° from c and 0.82 + 8.8i along b."]}, "run_times": {"this_property": ["r²SCAN+rVV10 single point with independent-particle optics (12 atoms, 6×6×6 k-mesh, 197 bands, k·p interpolation between the k-points): 69 s on 16 vCPUs (AMD EPYC)."]}}